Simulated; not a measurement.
{"formula": "NaSnF5", "space_group": "C2/c", "property": "Mössbauer parameters", "of": {"nucleus": "119Sn"}, "method": {"name": "r²SCAN", "program": "dft", "known_error": "In our tests its isomer shifts missed 27 measured ones by 0.12 mm/s on average, and its splittings were typically a quarter off, and too large for tin(II)."}, "notes": ["The parameters are for atoms at rest. Velocities are for the γ ray of 23.87 keV. The splitting has the sign of eQVzz, for the excited level's tabulated quadrupole moment Q of −132 mb (Stone, IAEA, INDC(NDS)-0833, 2021).", "The isomer shift is against CaSnO₃ or SnO₂, from the density at the nucleus by a straight line that is fitted to the measured shifts of 27 sites. How well it ranks similar crystals hasn't been tested.", "Spin–orbit coupling is left out, which can move the gradients at and beside Sn. In our tests it moved some heavy elements' by next to nothing, and Bi's in Bi₂Se₃ by over half.", "The remaining notes are on the crystal's structure and ground state.", "The gap of a halide in r²SCAN is typically 25 to 35% too narrow, by our tests."], "values": {"sites": {"Sn": {"isomer_shift_mm_per_s": -0.24, "quadrupole_splitting_mm_per_s": -1.72, "Vzz_1e21_V_per_m2": 20.6, "asymmetry": 0.14, "Vzz_axis": "towards a neighbouring F"}}}, "structure": {"cell": {"a": 9.179, "b": 6.64, "c": 7.994, "beta": 116.06}, "sites": [["Na", "4e", 0, 0.4789, 0.25], ["Sn", "4a", 0, 0, 0], ["F", "4e", 0, 0.0719, 0.25], ["F", "8f", 0.0214, 0.288, 0.9718], ["F", "8f", 0.2328, 0.0308, 0.6229]], "relaxed_in": "r²SCAN", "starting_structure": "a calculated one from the Alexandria database"}, "ground_state": {"method": "r²SCAN", "program": "dft", "energy_above_hull_meV_per_atom": 0, "magnetic_order": "none"}, "notes_on_the_results": {"notes": ["By Löwdin's projections, Sn's valence shell holds 0.71 s and 1.18 p electrons, of which the p orbital along the axis of Vzz holds 0.39 electrons, and the two across it 0.40 each on average. These counts move charge from anions to cations, so they compare only between sites with like neighbours, and to about 0.03 electron. In our tests an imbalance of under 0.2 electron followed the gradient poorly. In a few test crystals an s electron was worth about +3.6 mm/s of shift, and a p electron −0.4."]}, "run_times": {"this_property": ["r²SCAN single point with electric field gradients (14 atoms, 189 k-points): 32 s on 4 vCPUs (Intel Xeon).", "r²SCAN single point (14 atoms, 189 k-points): 46 s on 4 vCPUs (Intel Xeon).", "Together these used 5.2 vCPU-minutes."]}}